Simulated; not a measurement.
{"formula": "YbNb(BO3)2", "space_group": "R-3", "property": "optical response and colour of a metal", "method": {"name": "r²SCAN", "program": "dft", "known_error": "In our tests on 21 metals, its reflectance near 633 nm missed the measured one by 4 percentage points in the median, but by 19 to 28 in copper, TiN and AuAl₂, and in an earlier test by 38 in VN."}, "notes": ["The spectrum is that of independent particles, without local fields or spin–orbit coupling. The free electrons' damping isn't calculated, but taken as 0.1 eV. The transitions between bands are smeared by 0.1 eV, and their lifetimes, which would smooth peaks and dips, are left out.", "A reflectance is a flat surface's at normal incidence, and the colour is that of its mirror reflection in daylight. They and ε are means over polarisations. The film is free-standing and has that mean ε, and the sunlight is AM1.5G. The sphere is far smaller than the wavelength, and a value for a range is a mean over photon energy.", "The lowest plasmon is taken as the first energy at which ε₁ rises through zero with an ε₂ under 2, or under 5 if that zero is sharp. The strongest peak of energy loss can lie far higher.", "The remaining notes are on the crystal's structure and ground state.", "r²SCAN binds trivalent Yb too weakly, by about 0.6 eV for each Yb atom beyond its usual error, and divalent YbCl₂ by 0.4, in our tests against measurement. It also puts Yb's filled 4f levels too high, which narrows the gap of a compound of divalent Yb or closes it.", "r²SCAN can give a metal moments that are too large, or that the real one lacks, and can choose the wrong order."], "caution": "Some of these results are doubtful; see the notes after them.", "values": {"unscreened_plasma_energy_of_free_electrons_eV": 0.67, "polarisation_of_plasmon_and_onset": "along c", "lowest_plasmon_eV": 0.73, "interband_onset_eV": null, "width_of_clear_window_above_plasmon_eV": 3.93, "reflectance_percent": {"450 nm": 11, "550 nm": 10, "633 nm": 10, "650 nm": 10}, "permittivity_at_633_nm": {"ε1": 3.7, "ε2": 0.05}, "interband_ε2": {"0.5 eV": 3.6, "0.75 eV": 0.86, "1 eV": 1.2, "1.25 eV": 0.24, "1.5 eV": 0.28, "2 eV": 0.09, "3 eV": 0.38, "5 eV": 1.7}, "colour_CIELAB": {"L*": 39, "a*": 1, "b*": -2, "C*": 2}, "sunlight_absorbed_by_an_opaque_piece_percent": 90, "daylight_through_a_10_nm_film_percent": 95, "width_of_hyperbolic_range_eV": null, "absorption_of_a_small_sphere_in_water_um2_per_um3": {"400 to 700 nm": 1.2, "700 to 1350 nm": 1.5}, "mean_interband_ε2_from_800_to_2500_nm": 1.0}, "structure": {"cell": {"a": 4.884, "c": 16.056}, "sites": [["Yb", "3a", 0, 0, 0], ["Nb", "3b", 0, 0, 0.5], ["B", "6c", 0, 0, 0.2439], ["O", "18f", 0.0252, 0.2938, 0.2451]], "relaxed_in": "r²SCAN", "starting_structure": "a calculated one from the Alexandria database"}, "ground_state": {"method": "r²SCAN", "program": "dft", "energy_above_hull_meV_per_atom": 50, "magnetic_order": "ferrimagnetic", "kind_of_order_is_decided_in_this_method": false}, "notes_on_the_results": {"notes": ["The free electrons' plasma energy is 0.67 eV (0.6 across c and 0.8 along c). The plasmon is given for light polarised along c, where the crystal conducts best. That polarisation's ε₁ first rises through zero at 0.41 eV, but with an ε₂ of 4.7 that is too damped to count as a plasmon. With such a loss a zero counts only if its width is under a fifth of its energy, and this one's width is 0.41 eV. The lowest zero that is sharp, or has little loss, is the plasmon at 0.73 eV. By axis, the lowest plasmons are: none under 8 eV (a zero at 0.44 eV is too damped) across c and 0.73 eV (a zero at 0.41 eV is too damped) along c.", "Up to 8 eV, the mean ε₂ of the transitions between bands has a local peak of 2.9 at 5.5 eV. For light polarised along c, the ε₂ of the transitions between bands is already over 1 at 0.3 eV, the lowest energy that is looked at, so no onset is given. But it falls under 1 higher up. Counting only energies below 5 eV, it stays there longest from 0.74 eV, and that stretch ends at 4.66 eV. It stays under 1 from the plasmon up to 4.66 eV, which is a clear window of 3.93 eV.", "Between 0.5 and 5 eV, a small sphere of it in water absorbs with its most prominent peak at 0.66 eV, where its cross-section for each volume is 10 μm² per μm³ and ε is −2.0 + 2.6i for the polarisation that absorbs most. By 5 eV that cross-section has risen further, to 13. The sphere's plasmon needs ε₁ near −3.5 and a small ε₂.", "From 0.33 eV to 0.47 eV the crystal is hyperbolic: ε₁ is negative for one polarisation and positive for another, and in both larger in size than ε₂. The loss matters least at 0.40 eV, where ε is −1.1 + 3.2i across c and −0.21 + 4.6i along c. Its lower end is set by the positive ε₁, and just beyond it ε is 2.8 + 2.8i at 41° from b. Its upper end is set by the negative ε₁, and just beyond it ε is −3.2 + 3.6i at 31° from a.", "These are the figures of the magnetic order that is given, and can change much with that order. The plasma energy and colour can be far off if the moments are false. Correlation, which makes the electrons of a narrow f band heavier, is left out, so the real plasma energies are probably lower. Its magnetic order, with its orbitals, has less symmetry than the structure, and so adds to any difference between polarisations. Domains, or warmth, would average that part out. r²SCAN misplaces the f levels of Yb, so the transitions from or to them are unreliable.", "The order of its spins splits polarisations that the structure makes alike, so its contrast between polarisations and any hyperbolic range may owe something to that order, and aren't given as values.", "The remaining notes are on the crystal's structure and ground state.", "The magnetic order is undecided, since the lowest states are too close to rank with confidence.", "A distortion to a lower symmetry strains the crystal by up to 1.2% and shifts atoms by up to 0.01 Å, which is averaged out in the structure that is given.", "With an open 4f shell on Yb, the crystal may really have a gap: in our tests r²SCAN left none in NaYbS₂, to which HSE06 gave 2.2 eV."]}, "run_times": {"this_property": ["r²SCAN single point with independent-particle optics (10 atoms, 800 k-points, 47 empty bands, k·p interpolation between the k-points, spin-polarised): 49 min on 16 vCPUs (Intel Xeon)."]}}